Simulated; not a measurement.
{"formula": "CdSiO3", "space_group": "P2_1/c", "property": "relaxed structure and ground state", "method": {"name": "HSEsol", "program": "dft", "in_general": "The crystal is relaxed with density functional theory in a plane-wave PAW code, using HSEsol, a hybrid of PBEsol with a quarter of exact exchange at short range, with spin. DFT starts from a learned potential's guess (PET-MAD or PET-OMat) where that lies near the starting structure, and from the starting structure too where the guess goes far. A few collinear magnetic orders are tried wherever a moment survives, and the relaxation keeps the starting symmetry unless such an order lowers it. All this is at 0 K, for perfectly ordered crystals, without zero-point energy, spin–orbit coupling, a Hubbard U or long-range dispersion forces. Here r²SCAN relaxes each crystal first and searches its magnetic orders. HSEsol then relaxes it again on a coarser k-mesh, and its energy is corrected to the usual mesh by the change that r²SCAN shows between the two. In HSE06, where we tested it, that leaves an error of about 2 meV per atom in an insulator, and up to 20 in a metal. Where both functionals give a crystal no moments and a gap of over 0.15 eV, and r²SCAN shows that the coarser mesh displaces its structure, that is corrected in the same way.", "caveats": ["HSEsol keeps HSE06's screening length, which HSE06's authors chose partly by its agreement with 13 solids' measured band gaps, and this crystal may have been among them."]}, "structure": {"cell": {"a": 6.926, "b": 7.229, "c": 14.973, "beta": 94.95}, "sites": [["Cd", "4e", 0.0121, 0.1242, 0.2487], ["Cd", "4e", 0.2498, 0.628, 0.5997], ["Cd", "4e", 0.2531, 0.1205, 0.6019], ["Si", "4e", 0.2385, 0.1611, 0.9103], ["Si", "4e", 0.2393, 0.5895, 0.9106], ["Si", "4e", 0.4541, 0.6238, 0.3013], ["O", "4e", 0.042, 0.1233, 0.8461], ["O", "4e", 0.0415, 0.6297, 0.8485], ["O", "4e", 0.2262, 0.1198, 0.0138], ["O", "4e", 0.2312, 0.6288, 0.0152], ["O", "4e", 0.2983, 0.1243, 0.4005], ["O", "4e", 0.3036, 0.6241, 0.2136], ["O", "4e", 0.3161, 0.1254, 0.2045], ["O", "4e", 0.4161, 0.6977, 0.8667], ["O", "4e", 0.4166, 0.055, 0.866]], "relaxed_in": "HSEsol", "starting_structure": "a measured one from the Crystallography Open Database", "before_relaxation": {"space_group": "P2_1/c", "cell": {"a": 6.946, "b": 7.256, "c": 15.07, "beta": 94.79}, "sites": [["Cd", "4e", 0.0123, 0.1239, 0.2485], ["Cd", "4e", 0.2496, 0.6279, 0.5987], ["Cd", "4e", 0.2537, 0.1199, 0.6015], ["Si", "4e", 0.2385, 0.1612, 0.9101], ["Si", "4e", 0.2394, 0.5902, 0.9106], ["Si", "4e", 0.4539, 0.6233, 0.3014], ["O", "4e", 0.0431, 0.1232, 0.8463], ["O", "4e", 0.0428, 0.6305, 0.8491], ["O", "4e", 0.2259, 0.1201, 0.0132], ["O", "4e", 0.2314, 0.6289, 0.0148], ["O", "4e", 0.2977, 0.1239, 0.4004], ["O", "4e", 0.3046, 0.6241, 0.2141], ["O", "4e", 0.3173, 0.1255, 0.2045], ["O", "4e", 0.4158, 0.6982, 0.8667], ["O", "4e", 0.4167, 0.0551, 0.8659]]}}, "values": {"volume_Å3_per_atom": 12.45, "density_g_per_cm3": 5.03, "formation_energy_eV_per_atom": -2.288, "band_gap_eV": 4.42, "least_direct_gap_eV": 4.46, "magnetic_order": "none"}, "measured": ["Measured at an unlisted temperature: a = 6.946 Å, b = 7.256 Å, c = 15.070 Å and β = 94.79° (Weil, Acta Crystallographica E, 2005; COD 2206022). The relaxed volume is 1.3% smaller. In the measured cell, the relaxed fractional coordinates put every atom within 0.02 Å of its measured place."], "notes_on_the_results": {"notes": ["Relaxed CdSiO₃: space group P2_1/c, 60 atoms in the primitive cell, 12.45 Å³ per atom, 5.03 g/cm³", "Neighbours: Cd1, Cd2 and Cd3 have 6 O at 2.16 to 2.48 Å [CdO₆ octahedron, uneven bonds, angles 64 to 109°; more O from 2.88 Å]. Si1, Si2 and Si3 have 4 O at 1.59 to 1.65 Å [SiO₄ tetrahedron, angles 102 to 122°]. O1, O2, O6 and O7 have 1 Si at 1.60 to 1.62 Å and 3 Cd at 2.23 to 2.48 Å. O3 and O4 have 1 Si at 1.59 to 1.60 Å and 2 Cd at 2.16 to 2.29 Å. O5 has 2 Si at 1.61 Å (148° apart). O8 and O9 have 2 Si at 1.64 to 1.65 Å (140 to 141° apart) and 1 Cd at 2.37 to 2.38 Å. The shortest Cd–Si distance is 3.02 Å, Si–Si 3.09 Å and Cd–Cd 3.41 Å.", "Formation energy: −2.288 eV per atom, from hcp Cd (space group P6_3/mmc), Si (space group Fd-3m) and O₂ molecules.", "Magnetism: no moments.", "r²SCAN had relaxed the crystal to 12.72 Å³ per atom.", "Band gap (HSEsol): 4.42 eV, indirect, from a point near k = (0.47, 0, 0.31) to Γ. The least direct gap is 4.46 eV, at Γ. On this structure r²SCAN's gap is 3.42 eV, and its least direct gap is 3.46 eV. Here k is in the reciprocal axes of the conventional cell."]}, "run_times": {"this_calculation": ["The learned potential PET-MAD, first guess at the structure, which DFT may not use (60 atoms): 13 s on 4 vCPUs (Intel Xeon).", "r²SCAN single point, 3 runs (60 atoms): from 16 s (9 k-points) to 86 s (60 k-points) on 4 vCPUs, summing to 3.1 min.", "r²SCAN single point (60 atoms, 60 k-points): 41 s on 16 vCPUs (AMD EPYC).", "r²SCAN relaxation (60 atoms, 18 k-points, 5 steps): 58 s on 4 vCPUs (AMD EPYC).", "HSEsol relaxation (60 atoms, 9 k-points, 7 steps): 14 min on 32 vCPUs (AMD EPYC).", "r²SCAN single point with band energies, 3 runs (60 atoms, 18 k-points): from 16 s (bands at 16 k-points) to 41 s (bands at 60 k-points) on 16 vCPUs (AMD EPYC), summing to 73 s.", "HSEsol single point with band energies (60 atoms, 8 k-points, bands at 1 k-point): 2.9 min on 32 vCPUs (Intel Xeon).", "Together these used 9.8 vCPU-hours."]}}